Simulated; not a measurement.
{"formula": "NiPt9In2", "space_group": "P4/mmm", "property": "magnetic ground state among collinear orders", "method": {"name": "r²SCAN", "program": "dft", "known_error": "On metals of V to Ni other than oxides and halides in our tests, it told rightly whether a magnet has a net moment or is an antiferromagnet in 82 of 96, made strong magnets' net moments 14% too large on average, and gave moments to 13 of 22 that have no magnetic order. Its competing phases and elements may have used any of our builds. Put on one zero, their energies agreed within 0.13 meV per atom in nine of ten, but about one magnetic run in fifty ended in another state."}, "notes": ["The moments are spins alone, and a site's is that within a sphere whose radius is about 0.4 of its atom's shortest bond.", "A label such as Pt4 counts that element's sites, in the structure's order.", "The values with spin–orbit coupling rest on a further run, with no atom moved and the spins started along c. All the others leave it out.", "Plain r²SCAN's moments in the antiferromagnetic metals that we tested were about right where the measured ones are large, but 1 to 2 μB too high where those are about 2 μB or less. Plain r²SCAN also gives moments, small or large, to many metals that have no magnetic order."], "caution": "Some of these results are doubtful; see the notes after them.", "values": {"magnetic_order": "antiferromagnetic", "kind_of_order_is_decided_in_this_method": true, "net_moment_μB_per_formula_unit": 0.0, "site_moments_μB": {"Ni": [1.21, -1.21], "Pt4": [0.03, -0.03, 0.0]}, "with_spin_orbit": {"sizes_of_spin_moments_μB": {"Ni": 1.16}}, "without_it_on_the_same_k_points": {"sizes_of_spin_moments_μB": {"Ni": 1.22}}, "list_of_orders_from_another_structure_or_filling": [{"order": "the ground state's order (spins opposed in half of the Ni–Ni pairs at 3.97 Å and all at 11.86 Å)", "energy_meV_per_magnetic_atom": -53}, {"order": "spins opposed in half of the Ni–Ni pairs at 3.97 Å and none at 11.86 Å", "energy_meV_per_magnetic_atom": -51}, {"order": "spins opposed in all of the Ni–Ni pairs at 3.97 Å and all at 11.86 Å", "energy_meV_per_magnetic_atom": -33}, {"order": "spins opposed in all of the Ni–Ni pairs at 3.97 Å and none at 11.86 Å", "energy_meV_per_magnetic_atom": -30}, {"order": "parallel spins", "energy_meV_per_magnetic_atom": 0}]}, "structure": {"cell": {"a": 3.975, "c": 11.845}, "sites": [["Ni", "1a", 0, 0, 0], ["Pt", "1c", 0.5, 0.5, 0], ["Pt", "2e", 0, 0.5, 0.5], ["Pt", "2h", 0.5, 0.5, 0.3283], ["Pt", "4i", 0, 0.5, 0.156], ["In", "2g", 0, 0, 0.3285]], "relaxed_in": "r²SCAN", "starting_structure": "a calculated one from the Alexandria database"}, "ground_state": {"method": "r²SCAN", "program": "dft", "energy_above_hull_meV_per_atom": 22}, "notes_on_the_results": {"notes": ["By their coarse meshes of k-points, the list's energies can be several meV off.", "The runs in the list of orders had another structure, spin state or filling of the orbitals than the ground state, so their energies don't measure the coupling of its spins.", "Spins are opposed in half of the Ni–Ni pairs at 3.98 Å and in all at 5.62 Å. The spins form alternating (101) layers, 3.8 Å apart.", "This is the lowest state found from seven collinear starts. The list's distances and energies, per Ni, are from rougher runs with fewer k-points, on the structure to which parallel spins first relaxed. With the two compared states relaxed and with the full k-points, this state lies 32 meV per Ni below parallel spins. The list leaves out further states, from −5.3 up.", "Parallel spins gain 33 meV per Ni by a distortion that changes the crystal's symmetry, to which an opposed order led, and the comparison allows for that.", "In its magnetic order, a distortion strains the crystal by up to 0.7% and shifts atoms by up to 0.02 Å, which is averaged out in the structure that is given."]}}